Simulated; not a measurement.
{"formula": "Rh2IrS6", "space_group": "C2/m", "property": "relaxed structure and formation energy", "method": {"name": "r²SCAN", "program": "dft", "known_error": "On compounds other than oxides and halides in our tests, it missed measured formation enthalpies by 0.06 eV per atom and volumes by 1.6% on average. Its competing phases and elements may have used any of our builds. Put on one zero, their energies agreed within 0.13 meV per atom in nine of ten, but about one magnetic run in fifty ended in another state."}, "notes": ["A learned potential took the relaxation's first steps, and DFT finished it. No distortion of lower symmetry was looked for, except any that an order of spins or orbitals brings, so the crystal may be unstable against one.", "The values with spin–orbit coupling rest on a further run, with no atom moved. All the others leave it out.", "The hull is built from a list of measured and predicted phases of these elements, in the same method. Most of those were relaxed by a learned potential and then loosely by DFT, which in a few left the potential's cell as it was.", "In our tests the cohesive energies of 22 transition metals missed by 0.4 eV per atom on average, and a compound carries its elements' errors in proportion.", "The states at the Fermi level are averaged over about 0.1 eV.", "A label such as S1 counts that element's sites, in the structure's order.", "The formation energy is relative to fcc Rh, fcc Ir and orthorhombic S₈.", "Our list of phases has no other structure of this formula, so none was compared."], "values": {"formation_energy_eV_per_atom": -0.509, "energy_above_hull_meV_per_atom": 43, "cohesive_energy_eV_per_atom": 4.48, "band_gap_eV": 0.0, "states_at_fermi_level_per_eV_per_atom": 0.25, "unenhanced_sommerfeld_coefficient_mJ_per_K2_per_mol_of_atoms": 0.59, "density_g_per_cm3": 6.66, "volume_Å3_per_atom": 16.36, "magnetic_order": "none", "formation_energy_with_spin_orbit_eV_per_atom": -0.508, "band_gap_with_spin_orbit_eV": 0.0, "states_at_fermi_level_with_spin_orbit_per_eV_per_atom": 0.25, "dimensions_of_bonding": 3, "is_polar": false, "nearest_neighbours_Å": {"Rh–S": 2.33, "Ir–S": 2.35}, "neighbours": {"Rh": "6 S at 2.33 to 2.40 Å [RhS₆ octahedron, angles 80 to 101°]", "Ir": "6 S (2 at 2.35 and 4 at 2.37 Å) [IrS₆ octahedron, angles 83 to 97°]", "S1": "2 Rh at 2.33 Å, 1 Ir at 2.35 Å and 1 S at 2.74 Å", "S2": "3 Rh (2 at 2.38 and 1 at 2.40 Å) and 1 S at 2.74 Å", "S3": "1 Rh at 2.34 Å, 1 S at 2.37 Å and 2 Ir at 2.37 Å"}, "shortest_distances_of_other_pairs_Å": {"Rh–Rh": 3.56, "Ir–Ir": 3.56}, "lowest_mixture_of_other_formulas": [{"formula": "RhS2", "space_group": "Pnma", "share_of_atoms": 0.667, "formation_energy_eV_per_atom": -0.568, "structure_is_by_analogy": true}, {"formula": "IrS2", "space_group": "Pnma", "share_of_atoms": 0.333, "formation_energy_eV_per_atom": -0.52, "structure_is_from": "the Materials Project"}], "energy_above_that_mixture_meV_per_atom": 43}, "structure": {"cell": {"a": 17.717, "b": 3.557, "c": 4.673, "beta": 90.18}, "sites": [["Rh", "4i", 0.3403, 0, 0.5124], ["Ir", "2a", 0, 0, 0], ["S", "4i", 0.1222, 0, 0.1973], ["S", "4i", 0.2191, 0, 0.7413], ["S", "4i", 0.4594, 0, 0.2978]], "relaxed_in": "r²SCAN", "before_relaxation": {"source": "a calculated one from the Open Quantum Materials Database", "space_group": "C2/m", "cell": {"a": 17.79, "b": 3.585, "c": 4.678, "beta": 90.06}, "sites": [["Rh", "4i", 0.3405, 0, 0.5128], ["Ir", "2a", 0, 0, 0], ["S", "4i", 0.1226, 0, 0.196], ["S", "4i", 0.2186, 0, 0.7409], ["S", "4i", 0.4595, 0, 0.2967]]}}, "notes_on_the_results": {"notes": ["Through its 6 S, Rh shares edges with 4 Rh, and corners with 4 Ir. Through its 6 S, Ir shares edges with 2 Ir, and corners with 8 Rh.", "No lower state came from starting with parallel spins."]}, "run_times": {"relaxation_and_ground_state": ["The learned potential PET-MAD, first guess at the structure, which DFT may not use (9 atoms): 15 s on 4 vCPUs (AMD EPYC).", "r²SCAN single point, 4 runs (9 atoms): from 10 s (200 k-points, light settings) to 19 s (200 k-points, spin-polarised, light settings) on 4 vCPUs (AMD EPYC), summing to 57 s.", "r²SCAN single point (9 atoms, 560 k-points): 9 s on 16 vCPUs (AMD EPYC).", "r²SCAN relaxation (9 atoms, 288 k-points, 7 steps): 14 s on 16 vCPUs (AMD EPYC).", "r²SCAN single point with band energies (9 atoms, 336 k-points, bands at 406 k-points): 10 s on 16 vCPUs (AMD EPYC).", "r²SCAN single point with density of states (9 atoms, 120 k-points, 960-point k-mesh for the density of states): 12 s on 16 vCPUs (AMD EPYC).", "r²SCAN+SOC single point with density of states (9 atoms, 120 k-points, 960-point k-mesh for the density of states): 25 s on 16 vCPUs (AMD EPYC).", "Together these used 23 vCPU-minutes."]}}